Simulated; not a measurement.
{"formula": "BaTe4O9", "space_group": "C2/c", "property": "point defect", "of": {"defect": "V on Te's site", "site": ["Te", "8f", 0.1129, 0.1727, 0.2813]}, "method": {"name": "HSE06 supercell at one k-point, with the atoms held where r²SCAN left them after a search in PBEsol, and corrected for its size", "program": "VASP 6.6.1, with our DFT code for the band gap and the permittivities, and pydefect 0.10.1 for the correction", "known_error": "Twelve levels of V to Ni in five semiconductors, none an oxide or halide, lay 0.2 eV too near the valence band on average and up to 0.75."}, "notes": ["Only the nearest neighbours are listed, so longer bonds may be left out.", "The remaining notes are on the crystal's structure and ground state.", "The gap in r²SCAN is typically 20 to 30% too narrow, by our tests."], "caution": "Some of these results are doubtful; see the notes after them.", "values": {"host_band_gap_eV": 4.3, "stable_charges": null, "transition_levels": [{"charges": "+1/0", "above_valence_band_eV": 2.01, "below_conduction_band_eV": 2.29}, {"charges": "0/-2", "above_valence_band_eV": null, "below_conduction_band_eV": null}]}, "structure": {"cell": {"a": 19.693, "b": 4.55, "c": 23.294, "beta": 113.13}, "sites": [["Ba", "8f", 0.2089, 0.2174, 0.1596], ["Te", "8f", 0.0398, 0.323, 0.6528], ["Te", "8f", 0.0831, 0.348, 0.5086], ["Te", "8f", 0.1129, 0.1727, 0.2813], ["Te", "8f", 0.197, 0.0159, 0.4498], ["O", "8f", 0.0064, 0.4975, 0.0566], ["O", "8f", 0.0602, 0.2833, 0.1822], ["O", "8f", 0.0906, 0.2145, 0.746], ["O", "8f", 0.1128, 0.2611, 0.4349], ["O", "8f", 0.1261, 0.2633, 0.6412], ["O", "8f", 0.1361, 0.311, 0.0321], ["O", "8f", 0.1672, 0.0651, 0.8607], ["O", "8f", 0.203, 0.2355, 0.2763], ["O", "8f", 0.2383, 0.1782, 0.551]], "relaxed_in": "r²SCAN", "starting_structure": "a measured one from the Crystallography Open Database"}, "ground_state": {"method": "r²SCAN", "program": "our DFT code", "energy_above_hull_meV_per_atom": 0, "magnetic_order": "none"}, "notes_on_the_results": {"notes": ["Charges from +1 to −3 were calculated, in a supercell of 112 atoms whose images lie 9.1 Å apart. There, at one mean-value k-point, away from Γ, VASP relaxed 24 defect structures with PBEsol, and then, with r²SCAN, the best at each charge that the defect held. A relaxation stops, often at its first step in the second functional, once it is predicted to gain under 4 meV more in the first or 8 meV in the second, and that gain is counted. One that runs out of steps may have up to 50 meV left. The size correction (after Kumagai and Oba) uses a static permittivity of 10 to 32 by axis. Of three sites it is on the one that is lowest at a charge of +1, by 0.15 and 0.29 eV in PBEsol. Its other charges were started only there, and on another site its levels may differ. Of the four sites that Te has, only three were calculated.", "VASP then ran HSE06 on five of the defect's structures and on the perfect cell, with the atoms held. Those are the states that were stable in r²SCAN or might become so, with any other spin that lay lowest in PBEsol but that neither of the two could hold, and the hybrid hasn't tested any other charge. The valence-band top is the perfect cell's highest level, moved by r²SCAN's step from its k-point to the true top, and the gap of 4.3 eV is HSE06's by our DFT code. These values leave out spin–orbit coupling, which narrows the ground state's gap by 0.07 eV.", "At a charge of −1 it was run only without spin, between two states that have spin. So a lower state there may have been missed, and the level that skips it isn't settled.", "As the Fermi level rises through the gap, the defect's charge seems to go from +1 to 0, then −2. (+1/0) lies 2.01 eV above the valence-band top and 2.29 eV below the conduction-band bottom. (0/−2) isn't settled, and came out 2.85 eV above the valence-band top and 1.45 eV below the conduction-band bottom. It takes more than one electron at once (negative U), and there the charge −1 lies 0.56 eV higher.", "Counting from the valence-band top, the study from r²SCAN's energies, in the same gap, has (+1/0) at 2.37 eV; (0/−2) at 2.71 eV; (−2/−3) at 3.84 eV.", "At a charge of +1, it has 4 O at 1.67 to 1.82 Å, where Te had 4 O at 1.85 to 2.19 Å, and lies 0.6 Å off the site, and one O atom has moved 1.2 Å off its site. At a charge of 0, with one unpaired electron and 90% of the atoms' spin on one V, it has 4 O at 1.68 to 1.93 Å, where Te had 4 O at 1.85 to 2.19 Å, and lies 0.5 Å off the site, and one O atom has moved 1.1 Å off its site. At a charge of −2, with one unpaired electron and 86% of the atoms' spin on one V, it has 5 O at 1.70 to 1.97 Å, where Te had 4 O at 1.85 to 2.19 Å, and lies 0.6 Å off the site, and one O atom has moved 1.6 Å towards the defect's site.", "At a charge of +1, HSE06 leaves a force of 0.9 eV/Å, net of any in the perfect cell, on an atom, so that state might gain up to some tenths of an eV by relaxing.", "At a charge of −3 at least one starting structure didn't settle, or rearranged the whole cell, and is left out. Where V has a partly filled d or f shell, its levels are less sure, since its structures and spins come from semilocal functionals, and a hybrid too can misplace such a shell.", "HSE06 often makes so wide a gap too narrow, by a few tenths of an eV or, in the widest, by over 2 eV, so levels may lie further from one edge or both than is given, and one just inside the true gap may be missed."]}, "run_times": {"this_property": ["Our DFT code, HSE06 single point with band energies (56 atoms, 12 k-points, bands at 3 k-points): 13 min on 32 vCPUs (AMD EPYC).", "Our DFT code, r²SCAN single point with band energies (56 atoms, 40 k-points, bands at 4 k-points): 27 s on 16 vCPUs (AMD EPYC).", "Our DFT code, r²SCAN DFPT Γ-point phonons, permittivity and Born charges with their ground state (56 atoms, 12 k-points, further k-points of its own for the field's response): 5.2 min on 16 vCPUs (AMD EPYC).", "pydefect, finite-size charge corrections, 29 runs: 2 to 4 s each on 4 vCPUs, summing to 76 s.", "Its runs, timed or not, include those on the perfect crystal, and the semilocal search for the defect's structures."]}}